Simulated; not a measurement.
{"property": "formation energy and charge levels of a defect in a 2D semiconductor or insulator", "host": "monolayer MoTe₂ (2H)", "formula": "MoTe2", "defect": "vanadium (V) on a site of Mo beside a vacancy on a site of Te", "symbol": "V_Mo–v_Te", "series": ["Atoms on a site of Mo, beside a vacancy on a site of Te, in monolayer MoTe₂, with what is put in changing", "Monolayers with V on the site of a cation beside a vacancy on the site of an anion, with the host changing"], "method": "Plane-wave PAW DFT in our DFT code, on a free-standing monolayer that repeats only in its plane, with no symmetry and no vibrations. r²SCAN+rVV10 made 98 rough relaxations in a cell of 36 sites at one k-point, from different sites, remade bonds, random moves and net spins, and from the lowest neutral shapes among 120 relaxations in the learned potential PET-MAD and in another. r²SCAN+rVV10 relaxed the lowest few at each charge in the main cell of 108 sites at Γ, and HSE06, which has no dispersion here, relaxed the lowest few of those, and each charge's shape at the next. r²SCAN+rVV10 also tried HSE06's lowest. rev-vdW-DF2 relaxed only r²SCAN+rVV10's lowest, or failing that HSE06's. Each of these three functionals has its own lattice, which is held. Forces were brought under 0.025 eV/Å. The charges from −2 to +2 were tried. The screened hybrid is a single point on HSE06's structure. It is r²SCAN with a share of exact exchange that follows the sheet's calculated screening, from 5% at short range to 100% at long range. Spin–orbit coupling is only in the values that name it, which are single points with any moment along the normal. Each listed charge's lowest state in the main cell was tested by our DFT code's search for lower electronic states. A charged cell is corrected to a lone defect by our own form of the dielectric-slab correction (after Komsa and others, Phys. Rev. X 4, 031044), with r²SCAN+rVV10's static polarisabilities and the far atoms' potentials. The large cell has 243 sites.", "lab_check_and_known_error": "This kind missed its lab check for levels, sites and ionisation energies, and passed it for the type of doping. The levels were measured by tunnelling in Mo and W dichalcogenides on substrates, while these sheets are free, and are themselves uncertain by 0.1 to 0.35 eV. With spin–orbit shifts added, HSE06's one-electron levels missed 21 measured depths by 0.30 eV on average (14% of the gap, against a mark of 10%), mostly by being shallower, and ordered 87% of clearly different pairs rightly. Its charge transition levels missed 12 by 0.29 eV (15%), the screened hybrid's by 0.27 (14%), and both ordered only 55% rightly. HSE06 had the measured type of doping in 24 of 26 cases, and the site, shape or spin in 10 of 14, some of them measured on thicker crystals, and two hosts' ionisation energies missed by 3% on average. Before doubtful measurements were set aside those were 25 of 29, 10 of 15 and, for three hosts, 6%. No formation energy was checked against a measurement. In r²SCAN+rVV10, and mostly in Mo and W dichalcogenides, a cell about twice as large moved formation energies and levels by 0.02 eV on average (under 1% of the mean energy or gap), though a shallow carrier's can move by 0.2. In that functional VASP repeated 49 formation energies to 0.02 eV on average (0.7% of their mean size), and 99 levels to under 0.01 eV (0.3% of the gap). In 59 cases from across this kind, a search with three times the starts found an HSE06 state that was over 0.1 eV lower (4% of a typical gap) at 10 of 195 charges, by up to 0.85 eV, though at none in a Mo or W dichalcogenide.", "definitions": "A defect counts as named while its guests stay near their sites and no other atom leaves its own by most of a bond. Other defects of the same atoms, such as swaps, weren't searched in full. Charge transition levels are thermodynamic, between the lowest shapes and spins found at each charge, and include the weakly screened energy of charging a sheet in vacuum. Of the band gaps, only the screened hybrid's and G₀W₀'s have that energy too, so a level just beyond another method's edge (a negative depth) can be inside a free sheet's gap. The screened hybrid's depths can be a few tenths of an eV too large, as its gap is mostly wider than G₀W₀'s and lacks spin–orbit coupling. A substrate or a dielectric would narrow the gap, and make donors and acceptors shallower. A carrier spreads over the cell if its mean weight on the outer half of the atoms is over 60% of that on all. A charge that is only such a carrier isn't counted, and a method that doesn't hold a charge has no value for its levels. A defect that is positive at mid-gap acts as a donor, and one that is negative as an acceptor, while a neutral one may still be a deep trap. There two charges are given where a level lies within 0.1 eV, and a neutral defect's spread carrier counts as given up. The screening length is 2π times the in-plane polarisability. One-electron levels are Kohn–Sham eigenvalues above that method's valence band, aligned by the far atoms with no charge correction. They're among the ten bands on either side of the last filled one, less those that spread over the cell. Without spin or spin–orbit coupling each holds two electrons. HSE06's solid reservoirs have r²SCAN+rVV10's cells, which are scaled to its own minimum unless they hold layers, chains or molecules. In a limit that is rich in one of the host's elements, the monolayer sets the other's, and no further compound is considered. A method in which the monolayer is unstable against its elements has no such limits. Heights count from the bent sheet, and nearest atoms are in Å from the defect's middle, with z along the normal. Moments are Hirshfeld's. A small v is a vacancy.", "notes": ["HSE06 suits metals poorly, so its formation energies that rest on metallic vanadium are less sure, though the levels don't rest on that. In HSE06, r²SCAN+rVV10 and rev-vdW-DF2 that metal has a cohesion of about 3.5, 4.9 and 5.6 eV an atom.", "V_Mo–v_Te(+1) has another spin within 0.05 eV in HSE06, so its spin is undecided.", "V_Mo–v_Te(+1) has opposed moments in HSE06, which favours them, so it may be a broken-symmetry stand-in for the true spin state. Its largest moment is 1.9 μB there, and 1.4 in r²SCAN+rVV10.", "V_Mo–v_Te(0) is counted, in r²SCAN+rVV10 and the runs that start from it, with a net spin of 1 μB.", "V_Mo–v_Te(0) has opposed moments in HSE06, which favours them, so it may be a broken-symmetry stand-in for the true spin state. Its largest moment is 2.0 μB there, and 1.4 in r²SCAN+rVV10.", "V_Mo–v_Te(0) ended with other moments in rev-vdW-DF2 than it started with.", "V_Mo–v_Te(-1) has opposed moments in HSE06, which favours them, so it may be a broken-symmetry stand-in for the true spin state. Its largest moment is 1.6 μB there, and 1.4 in r²SCAN+rVV10.", "V_Mo–v_Te(-2) is counted, in r²SCAN+rVV10 and the runs that start from it, with a net spin of 1 μB.", "V_Mo–v_Te(-2) has another spin within 0.05 eV in HSE06, so its spin is undecided.", "V_Mo–v_Te(-2) has opposed moments in HSE06, which favours them, so it may be a broken-symmetry stand-in for the true spin state. Its largest moment is 1.8 μB there, and 1.6 in r²SCAN+rVV10.", "V_Mo–v_Te(-2) ended with other moments in rev-vdW-DF2 than it started with.", "In HSE06 the level to the charge +2 lies well inside the valence band, and isn't listed.", "In HSE06 the charge +1 is stable over less than 0.15 eV, which is within the method's error."], "host_values": {"lattice_constants_Å": {"HSE06": [3.512], "r²SCAN+rVV10": [3.54], "rev-vdW-DF2": [3.538]}, "bonds_in_HSE06_Å": {"Mo–Te": [2.7]}, "band_gap_eV": {"HSE06": 1.57, "screened hybrid": 1.9, "r²SCAN+rVV10": 1.17, "rev-vdW-DF2": 1.11, "r²SCAN+rVV10 with spin–orbit coupling": 1.04, "G₀W₀ from r²SCAN, on HSE06's structure": 1.67}, "valence_band_from_the_vacuum_eV": {"HSE06": -5.22, "screened hybrid": -5.4, "r²SCAN+rVV10": -5.08, "rev-vdW-DF2": -5.08, "r²SCAN+rVV10 with spin–orbit coupling": -4.95}, "static_screening_length_in_r²SCAN+rVV10_Å": 67.6, "carriers_trapped_by_the_perfect_sheet": {"about": "In the same cells and methods, the sheet with no defect was searched for a pair of holes or of electrons that traps itself, from joined atoms and broken bonds, and in HSE06 for a single carrier, from a few distortions. A positive depth means that they are lower trapped than in the band, and a negative one that the state is metastable. No barrier to trapping was calculated, and none of this was checked against a measurement.", "states": [{"carriers": "an electron", "structure_in_HSE06": "No bond is made or broken. The largest moment is 0.78 μB, on Mo.", "transition": "(0/-1)", "below_the_conduction_band_eV": {"HSE06": -0.06, "screened hybrid": 0.02}}, {"carriers": "two electrons", "structure_in_HSE06": "No bond is made or broken. The largest moment is 0.80 μB, on Mo.", "transition": "(0/-2)", "below_the_conduction_band_eV": {"HSE06": -0.33, "screened hybrid": -0.24}}]}, "formation_energy_eV_per_formula_unit": {"HSE06": -1.0, "r²SCAN+rVV10": -0.66, "rev-vdW-DF2": -0.53}}, "formation_energy_when_neutral_eV": {"caution": "Some of these results are doubtful; see the notes after them.", "from non-magnetic bcc V, bcc Mo and solid Te (P3_121)": {"HSE06": 2.22, "r²SCAN+rVV10": 2.47, "rev-vdW-DF2": 2.48, "r²SCAN+rVV10 in the large cell": 2.48}, "on the two limits": "They are lower bounds, since a guest's own compounds with the host's elements may form first, which can raise them by several eV.", "Mo-rich, with V from non-magnetic bcc V": {"HSE06": 1.72, "r²SCAN+rVV10": 2.14, "rev-vdW-DF2": 2.21}, "Te-rich, with V from non-magnetic bcc V": {"HSE06": 1.22, "r²SCAN+rVV10": 1.81, "rev-vdW-DF2": 1.95}, "notes_on_the_results": {"caution": ["At the charge 0, r²SCAN+rVV10 has another shape or spin than HSE06, and rev-vdW-DF2 starts from that."]}}, "energy_to_part_it_into_its_two_neutral_defects_eV": {"HSE06": 0.43, "r²SCAN+rVV10": 0.18, "rev-vdW-DF2": 0.05}, "charge_with_the_Fermi_level_at_mid_gap": {"HSE06": "0 or -1", "screened hybrid": "0 or -1", "r²SCAN+rVV10": "0 or -1", "rev-vdW-DF2": "0"}, "charges_stable_within_the_gap": {"HSE06": [1, 0, -1, -2], "screened hybrid": [1, 0, -1, -2]}, "charge_transition_levels": [{"transition": "(+1/0)", "caution": "Some of these results are doubtful; see the notes after them.", "from_the_vacuum_eV": {"HSE06": -5.19, "screened hybrid": -5.19, "r²SCAN+rVV10": -5.18, "rev-vdW-DF2": -5.24, "r²SCAN+rVV10 with spin–orbit coupling": -5.13, "r²SCAN+rVV10 in the large cell": -5.2}, "above_the_valence_band_eV": {"HSE06": 0.03, "screened hybrid": 0.21, "r²SCAN+rVV10": -0.11, "rev-vdW-DF2": -0.16, "r²SCAN+rVV10 with spin–orbit coupling": -0.19, "r²SCAN+rVV10 in the large cell": -0.12}, "below_the_conduction_band_eV": {"HSE06": 1.54, "screened hybrid": 1.7, "r²SCAN+rVV10": 1.28, "rev-vdW-DF2": 1.27, "r²SCAN+rVV10 with spin–orbit coupling": 1.23, "r²SCAN+rVV10 in the large cell": 1.29}, "notes_on_the_results": {"caution": ["At the charge 0, r²SCAN+rVV10 has another shape or spin than HSE06, and rev-vdW-DF2 starts from that."]}}, {"transition": "(0/-1)", "caution": "Some of these results are doubtful; see the notes after them.", "from_the_vacuum_eV": {"HSE06": -4.45, "screened hybrid": -4.41, "r²SCAN+rVV10": -4.49, "rev-vdW-DF2": -4.25, "r²SCAN+rVV10 with spin–orbit coupling": -4.49, "r²SCAN+rVV10 in the large cell": -4.46}, "above_the_valence_band_eV": {"HSE06": 0.76, "screened hybrid": 0.99, "r²SCAN+rVV10": 0.59, "rev-vdW-DF2": 0.83, "r²SCAN+rVV10 with spin–orbit coupling": 0.46, "r²SCAN+rVV10 in the large cell": 0.62}, "below_the_conduction_band_eV": {"HSE06": 0.8, "screened hybrid": 0.91, "r²SCAN+rVV10": 0.58, "rev-vdW-DF2": 0.28, "r²SCAN+rVV10 with spin–orbit coupling": 0.58, "r²SCAN+rVV10 in the large cell": 0.56}, "notes_on_the_results": {"caution": ["At the charge 0, r²SCAN+rVV10 has another shape or spin than HSE06, and rev-vdW-DF2 starts from that."]}}, {"transition": "(-1/-2)", "caution": "Some of these results are doubtful; see the notes after them.", "from_the_vacuum_eV": {"HSE06": -3.81, "screened hybrid": -3.74, "r²SCAN+rVV10": -3.69, "rev-vdW-DF2": -3.83, "r²SCAN+rVV10 with spin–orbit coupling": -3.65, "r²SCAN+rVV10 in the large cell": -3.74}, "above_the_valence_band_eV": {"HSE06": 1.41, "screened hybrid": 1.66, "r²SCAN+rVV10": 1.38, "rev-vdW-DF2": 1.25, "r²SCAN+rVV10 with spin–orbit coupling": 1.29, "r²SCAN+rVV10 in the large cell": 1.34}, "below_the_conduction_band_eV": {"HSE06": 0.16, "screened hybrid": 0.25, "r²SCAN+rVV10": -0.21, "rev-vdW-DF2": -0.14, "r²SCAN+rVV10 with spin–orbit coupling": -0.25, "r²SCAN+rVV10 in the large cell": -0.16}, "notes_on_the_results": {"caution": ["At the charge -2, r²SCAN+rVV10 has another shape or spin than HSE06, and rev-vdW-DF2 starts from that."]}}], "agreement_of_the_methods": "HSE06, r²SCAN+rVV10 and rev-vdW-DF2 agree on the sign of the formation energy from the elements, and span 0.26 eV, or 10% of the largest. HSE06, screened hybrid, r²SCAN+rVV10 and rev-vdW-DF2 agree on its charge at mid-gap, though a level lies close to there. From the vacuum, the 4 functionals' (+1/0) levels span 0.06 eV, or 4% of HSE06's gap. From the vacuum, the 4 functionals' (0/-1) levels span 0.24 eV, or 15% of HSE06's gap. From the vacuum, the 4 functionals' (-1/-2) levels span 0.14 eV, or 9% of HSE06's gap.", "states": [{"charge": 1, "method": "HSE06", "net_spin_μB": 2, "structure": "One V lies 0.18 Å along the normal and 0.40 Å sideways from a site of Mo, with 5 Te at 2.61, 2.63 (×2), 2.67 and 2.76 Å and 4 Mo at 3.13, 3.17, 3.52 and 3.61 Å. A site of Te is empty, and around it Mo–Mo is 3.59 Å, against 3.51 Å in the perfect sheet. The two sites are 2.71 Å apart.", "largest_moments_μB": ["V 1.89", "Mo 1.15", "Mo -0.78", "Mo -0.16", "Mo 0.15", "Mo -0.08", "Mo -0.07"], "Bader_charges_e": ["V +1.06"], "one_electron_levels_in_the_gap_eV": {"HSE06": ["0.57: up, empty, 54% on Mo, 36% on Te, 10% on V", "1.16: up, empty, 60% on Mo, 26% on Te, 14% on V", "1.28: up, empty, 60% on Mo, 23% on Te, 17% on V", "1.50: up, empty, 61% on Mo, 35% on Te", "0.73: down, empty, 62% on Mo, 32% on Te, 6% on V", "0.79: down, empty, 61% on Mo, 33% on Te, 6% on V", "1.42: down, empty, 75% on Mo, 22% on Te"], "r²SCAN+rVV10 with spin–orbit coupling": ["0.11: empty", "0.33: empty", "0.39: empty", "0.51: empty", "0.84: empty", "0.96 (×2): empty"]}, "charge_correction_eV": 0.64, "nearest_atoms": ["V 0.02 -1.21 -0.24", "Te -0.02 1.16 -1.66", "Te -1.74 -1.76 1.69", "Te 1.71 -1.76 1.71", "Te 1.84 -1.90 -1.98", "Te -1.87 -1.89 -1.95", "Mo 1.77 2.36 -0.12", "Mo -1.82 2.39 -0.13", "Mo 1.69 -3.85 -0.06", "Mo -1.71 -3.86 -0.06", "Te -3.47 1.22 1.69", "Te 3.45 1.22 1.70", "Te -1.73 4.22 1.81", "Te 1.71 4.23 1.80", "Mo 3.51 -0.84 -0.08", "Mo -3.57 -0.86 -0.07", "Te -0.01 -4.90 -1.86", "Te -0.01 -4.85 1.77"], "next_states_found": [{"higher_by_eV": {"HSE06": 0.04}, "net_spin_μB": 4, "structure": "One V lies 0.17 Å along the normal and 0.33 Å sideways from a site of Mo, with 5 Te at 2.63 (×2), 2.66 (×2) and 2.75 Å and 4 Mo at 3.22 (×2) and 3.58 (×2) Å. A site of Te is empty, and around it Mo–Mo is 3.58 Å, against 3.51 Å in the perfect sheet. The two sites are 2.71 Å apart."}, {"higher_by_eV": {"HSE06": 0.06}, "net_spin_μB": 2, "structure": "One V lies 0.11 Å along the normal and 0.19 Å sideways from a site of Mo, with 5 Te at 2.65 (×2), 2.66 and 2.69 (×2) Å and 4 Mo at 3.32, 3.38, 3.45 and 3.54 Å. A site of Te is empty, and around it Mo–Mo is 3.63 Å, against 3.51 Å in the perfect sheet. The two sites are 2.71 Å apart. Its moments are opposed (a broken-symmetry state), so this isn't a true gap between multiplets."}]}, {"charge": 0, "method": "HSE06", "net_spin_μB": 3, "structure": "One V lies 0.15 Å along the normal and 0.22 Å sideways from a site of Mo, with 5 Te at 2.62, 2.65, 2.68 and 2.70 (×2) Å and 4 Mo at 3.30, 3.39, 3.46 and 3.62 Å. A site of Te is empty, and around it Mo–Mo is 3.58 Å, against 3.51 Å in the perfect sheet. The two sites are 2.70 Å apart.", "largest_moments_μB": ["V 2.04", "Mo 1.37", "Mo -0.57", "Mo -0.20", "Mo 0.18", "Mo 0.16", "Mo 0.09"], "Bader_charges_e": ["V +1.05"], "one_electron_levels_in_the_gap_eV": {"HSE06": ["1.29: up, empty, 65% on Mo, 25% on Te, 10% on V", "1.43: up, empty, 53% on Mo, 24% on V, 23% on Te", "1.54: up, empty, 67% on Mo, 28% on Te, 5% on V", "0.86: down, empty, 64% on Mo, 30% on Te, 6% on V", "0.90: down, empty, 61% on Mo, 31% on Te, 8% on V"], "r²SCAN+rVV10 with spin–orbit coupling": ["0.33: empty", "0.51: empty", "0.66: empty", "0.84: empty"]}, "nearest_atoms": ["V 0.98 0.53 -0.21", "Te 0.75 2.45 1.67", "Te 2.45 -0.54 1.72", "Te 2.62 -0.56 -1.94", "Te -0.97 -0.52 -1.74", "Te 0.78 2.60 -1.90", "Mo -1.05 -2.62 -0.13", "Mo -2.91 0.44 -0.16", "Mo 4.28 0.47 -0.05", "Mo 2.54 3.54 -0.05", "Te -2.69 2.43 1.69", "Te 0.73 -3.52 1.71", "Te -2.72 -3.52 1.76", "Mo 2.51 -2.56 -0.07", "Te -4.44 -0.55 1.78", "Mo -0.99 3.57 -0.07", "Te 4.30 2.51 -1.82"], "next_states_found": [{"higher_by_eV": {"HSE06": 0.09}, "net_spin_μB": 1, "structure": "One V lies 0.09 Å along the normal and 0.09 Å sideways from a site of Mo, with 5 Te at 2.66 Å and 6 Mo at 3.45 (×2), 3.48 (×2) and 3.64 (×2) Å. A site of Te is empty, and around it Mo–Mo is 3.52 Å, against 3.51 Å in the perfect sheet. The two sites are 2.71 Å apart. Its moments are opposed (a broken-symmetry state), so this isn't a true gap between multiplets."}, {"higher_by_eV": {"HSE06": 0.12}, "net_spin_μB": 5, "structure": "One V lies 0.15 Å along the normal and 0.20 Å sideways from a site of Mo, with 5 Te at 2.64 (×2) and 2.68 (×3) Å and 4 Mo at 3.35 (×2) and 3.57 (×2) Å. A site of Te is empty, and around it Mo–Mo is 3.78 Å, against 3.51 Å in the perfect sheet. The two sites are 2.71 Å apart."}]}, {"charge": -1, "method": "HSE06", "net_spin_μB": 2, "structure": "One Te lies 1.78 Å inwards and 0.07 Å sideways from a site of Te, with 1 V at 2.56 Å and 2 Mo at 2.57 Å. One V lies 0.61 Å sideways from a site of Mo, with 5 Te at 2.56 and 2.62 (×4) Å and 4 Mo at 3.08 (×2) and 3.50 (×2) Å. A site of Te is empty, and around it Mo–Mo is 4.40 Å, against 3.51 Å in the perfect sheet. Of the host's atoms, these have drawn together: Mo–Mo from 3.51 to 3.12 Å (×2) and Mo–Mo from 3.51 to 3.13 Å (×2).", "largest_moments_μB": ["V 1.65", "Mo 0.89", "Mo 0.88", "Mo -0.44", "Mo -0.44", "Mo -0.28", "Te -0.15"], "Bader_charges_e": ["Te -0.41", "V +1.04"], "one_electron_levels_in_the_gap_eV": {"HSE06": ["1.24 (×2): up, empty, 44% on Mo, 34% on Te, 22% on V", "1.31: up, empty, 55% on Mo, 41% on Te", "0.03: down, filled, 71% on Mo, 25% on Te", "0.08: down, filled, 71% on Mo, 26% on Te", "1.37: down, empty, 58% on Mo, 40% on Te", "1.46: down, empty, 75% on Mo, 25% on Te"], "r²SCAN+rVV10 with spin–orbit coupling": ["0.06: filled", "0.79 (×2): empty", "0.83: empty", "0.90: empty", "0.94: empty"]}, "charge_correction_eV": 0.62, "nearest_atoms": ["Te 0.00 0.60 -0.01", "V 0.00 -1.96 -0.01", "Mo 2.20 1.93 0.00", "Mo -2.20 1.93 0.00", "Te 1.78 -2.37 1.87", "Te 1.79 -2.37 -1.88", "Te -1.78 -2.37 1.87", "Te -1.79 -2.37 -1.88", "Mo 1.94 -4.35 0.00", "Mo -1.94 -4.35 0.00", "Mo 3.43 -1.25 0.00", "Mo -3.43 -1.25 0.00", "Te -1.76 3.73 1.90", "Te 1.76 3.73 1.90", "Te -1.76 3.74 -1.90", "Te 1.76 3.74 -1.90", "Te 3.56 0.64 1.90", "Te -3.56 0.64 1.90", "Te 3.56 0.65 -1.90", "Te -3.56 0.65 -1.90", "Te 0.00 -5.35 -1.67", "Te 0.00 -5.34 1.66", "Mo 0.00 4.53 0.00"], "next_states_found": [{"higher_by_eV": {"HSE06": 0.03}, "net_spin_μB": 2, "structure": "One V lies 0.14 Å along the normal and 0.26 Å sideways from a site of Mo, with 5 Te at 2.63, 2.65 (×2), 2.67 and 2.70 Å and 4 Mo at 3.31, 3.34, 3.51 and 3.56 Å. A site of Te is empty, and around it Mo–Mo is 3.61 Å, against 3.51 Å in the perfect sheet. The two sites are 2.70 Å apart. Its moments are opposed (a broken-symmetry state), so this isn't a true gap between multiplets."}, {"higher_by_eV": {"HSE06": 0.06}, "net_spin_μB": 0, "structure": "One Te lies 1.78 Å inwards and 0.09 Å sideways from a site of Te, with 2 Mo at 2.56 Å and 1 V at 2.62 Å. One V lies 0.69 Å sideways from a site of Mo, with 5 Te at 2.62 Å and 4 Mo at 3.02 (×2) and 3.53 (×2) Å. A site of Te is empty, and around it Mo–Mo is 4.35 Å, against 3.51 Å in the perfect sheet. Of the host's atoms, these have drawn together: Mo–Mo from 3.51 to 3.14 Å (×3) and Mo–Mo from 3.51 to 3.15 Å. Its moments are opposed (a broken-symmetry state), so this isn't a true gap between multiplets."}]}, {"charge": -2, "method": "HSE06", "net_spin_μB": 3, "structure": "One V lies 0.13 Å along the normal and 0.26 Å sideways from a site of Mo, with 5 Te at 2.64 (×2) and 2.66 (×3) Å and 4 Mo at 3.34 (×2) and 3.53 (×2) Å. A site of Te is empty, and around it Mo–Mo is 3.85 Å, against 3.51 Å in the perfect sheet. The two sites are 2.70 Å apart.", "largest_moments_μB": ["V 1.84", "Mo 1.27", "Mo 1.27", "Mo -0.45", "Mo -0.45", "Mo -0.29", "Mo -0.13"], "Bader_charges_e": ["V +1.08"], "one_electron_levels_in_the_gap_eV": {"HSE06": ["0.10 (×2): up, filled, 66% on Mo, 30% on Te", "0.29: up, filled, 58% on Mo, 33% on Te, 9% on V", "0.09: down, filled, 67% on Mo, 26% on Te, 7% on V", "0.20: down, filled, 70% on Mo, 27% on Te", "0.30: down, filled, 64% on Mo, 30% on Te, 5% on V"], "r²SCAN+rVV10 with spin–orbit coupling": ["0.04 (×2): filled", "0.13: filled", "0.26 (×2): filled", "0.34: filled"]}, "charge_correction_eV": 2.59, "nearest_atoms": ["V 0.00 -1.14 -0.18", "Te 0.00 1.10 -1.63", "Te 1.73 -1.84 1.72", "Te -1.73 -1.84 1.72", "Te -1.82 -1.95 -1.91", "Te 1.82 -1.95 -1.91", "Mo 1.93 2.24 -0.16", "Mo -1.93 2.25 -0.16", "Mo -1.86 -3.91 -0.04", "Mo 1.87 -3.91 -0.03", "Te -1.73 4.13 1.75", "Te 1.73 4.13 1.75", "Te 3.46 1.14 1.76", "Te -3.46 1.14 1.76", "Mo 3.52 -0.84 -0.06", "Mo -3.52 -0.84 -0.06", "Te 0.00 -4.90 -1.74", "Te 0.00 -4.87 1.70"], "next_states_found": [{"higher_by_eV": {"HSE06": 0.0}, "net_spin_μB": 1, "structure": "One V lies 0.13 Å along the normal and 0.18 Å sideways from a site of Mo, with 5 Te at 2.63, 2.65 and 2.68 (×3) Å and 4 Mo at 3.38, 3.43, 3.46 and 3.60 Å. A site of Te is empty, and around it Mo–Mo is 3.68 Å, against 3.51 Å in the perfect sheet. The two sites are 2.71 Å apart. Its moments are opposed (a broken-symmetry state), so this isn't a true gap between multiplets."}, {"higher_by_eV": {"HSE06": 0.04}, "net_spin_μB": 3, "structure": "One Te lies 1.79 Å inwards and 0.13 Å sideways from a site of Te, with 1 V at 2.57 Å and 2 Mo at 2.58 Å. One V lies 0.66 Å sideways from a site of Mo, with 5 Te at 2.57, 2.59 (×2) and 2.67 (×2) Å and 3 Mo at 3.02, 3.14 and 3.41 Å. A site of Te is empty, and around it Mo–Mo is 4.33 Å, against 3.51 Å in the perfect sheet. Of the host's atoms, these have drawn together: Mo–Mo from 3.51 to 3.09 Å and Mo–Mo from 3.51 to 3.16 Å. Its moments are opposed (a broken-symmetry state), so this isn't a true gap between multiplets."}]}], "lowest_neutral_shapes_of_the_search": [{"method": "r²SCAN+rVV10, roughly, in the small cell", "above_the_lowest_eV": 0.0, "net_spin_μB": 3, "structure": "One Te lies 1.79 Å inwards and 0.08 Å sideways from a site of Te, with 1 V at 2.55 Å and 2 Mo at 2.57 and 2.59 Å. One V lies 0.57 Å sideways from a site of Mo, with 5 Te at 2.55, 2.62 (×2) and 2.64 (×2) Å and 4 Mo at 3.09, 3.11, 3.47 and 3.50 Å. A site of Te is empty, and around it Mo–Mo is 4.39 Å, against 3.54 Å in the perfect sheet. Of the host's atoms, these have drawn together: Mo–Mo from 3.54 to 3.10 Å, Mo–Mo from 3.54 to 3.11 Å and Mo–Mo from 3.54 to 3.19 Å."}, {"method": "r²SCAN+rVV10, roughly, in the small cell", "above_the_lowest_eV": 0.11, "net_spin_μB": 1, "structure": "One V lies 0.09 Å along the normal and 0.13 Å sideways from a site of Mo, with 5 Te at 2.65 (×2), 2.66 (×2) and 2.68 Å and 4 Mo at 3.42, 3.45, 3.47 and 3.53 Å. A site of Te is empty, and around it Mo–Mo is 3.62 Å, against 3.54 Å in the perfect sheet. The two sites are 2.72 Å apart."}, {"method": "r²SCAN+rVV10, roughly, in the small cell", "above_the_lowest_eV": 0.3, "net_spin_μB": 5, "structure": "One Te lies 1.78 Å inwards and 0.14 Å sideways from a site of Te, with 1 V at 2.56 Å and 2 Mo at 2.57 and 2.60 Å. One V lies 0.63 Å sideways from a site of Mo, with 5 Te at 2.56, 2.60 (×2) and 2.67 (×2) Å and 3 Mo at 3.02, 3.12 and 3.48 Å. A site of Te is empty, and around it Mo–Mo is 4.32 Å, against 3.54 Å in the perfect sheet. Of the host's atoms, these have drawn together: Mo–Mo from 3.54 to 3.08 Å, Mo–Mo from 3.54 to 3.13 Å and Mo–Mo from 3.54 to 3.16 Å."}], "run_times": ["r²SCAN+rVV10 single point in our DFT code (36 atoms): 14 s on 4 vCPUs (AMD EPYC).", "r²SCAN+rVV10 rough relaxations of the search, up to eight in turn, in our DFT code, 22 runs (35 atoms): 96 to 2,023 s each on 4 vCPUs (AMD EPYC, Intel Xeon).", "relaxations with a learned potential, and not DFT (35 atoms): 8 s on one shared H100.", "relaxations with the learned potential PET-MAD, and not DFT (35 atoms): 92 s on 16 vCPUs (AMD EPYC).", "r²SCAN+rVV10 single point in our DFT code, 7 runs (107 to 108 atoms): 43 to 303 s each on 16 vCPUs (AMD EPYC, Intel Xeon).", "r²SCAN+rVV10 relaxation in our DFT code, 29 runs (107 atoms): 90 to 1,043 s each on 16 vCPUs (AMD EPYC, Intel Xeon).", "HSE06 single point in our DFT code (108 atoms): 14 s on one H100.", "HSE06 relaxation in our DFT code, 26 runs (107 atoms): 18 to 72 s each on one H200.", "HSE06 relaxation in our DFT code, 2 runs (107 atoms): 16 to 29 s each on one H100.", "HSE06 relaxation in our DFT code, 3 runs (107 atoms): 365 to 4,725 s each on 16 vCPUs (Intel Xeon).", "HSE06 search for a lower electronic state in our DFT code, 3 runs (107 atoms): 2,139 to 6,887 s each on 32 vCPUs (AMD EPYC, AMD EPYC 9755).", "r²SCAN+rVV10 search for a lower electronic state in our DFT code, 10 runs (107 atoms): 357 to 1,911 s each on 16 vCPUs (AMD EPYC, Intel Xeon, Intel Xeon 6975P-C).", "screened hybrid single point in our DFT code (108 atoms): 31 s on one H200.", "screened hybrid single point with a search for a lower electronic state in our DFT code (107 atoms): 8,532 s on 32 vCPUs (Intel Xeon).", "rev-vdW-DF2 single point in our DFT code (108 atoms): 26 s on 16 vCPUs (AMD EPYC).", "rev-vdW-DF2 relaxation with a search for a lower electronic state in our DFT code, 5 runs (107 atoms): 172 to 400 s each on 16 vCPUs (AMD EPYC, Intel Xeon).", "r²SCAN+rVV10 spin–orbit single point in our DFT code (108 atoms): 15 s on one H200.", "r²SCAN+rVV10 spin–orbit single point with a search for a lower electronic state in our DFT code (107 atoms): 1,643 s on 32 vCPUs (Intel Xeon).", "r²SCAN+rVV10 single point in our DFT code (243 atoms): 141 s on 32 vCPUs (AMD EPYC).", "r²SCAN+rVV10 relaxation in our DFT code (242 atoms): 2,459 s on 32 vCPUs (Intel Xeon).", "HSE06 search for a lower electronic state in our DFT code, 4 runs (107 atoms): 77 to 131 s each on one H200.", "screened hybrid single point with a search for a lower electronic state in our DFT code, 4 runs (107 atoms): 141 to 152 s each on one H200.", "r²SCAN+rVV10 spin–orbit single point with a search for a lower electronic state in our DFT code, 3 runs (107 atoms): 47 to 60 s each on one H200.", "r²SCAN+rVV10 relaxation in our DFT code, 3 runs (242 atoms): 35 to 43 s each on one H200.", "r²SCAN+rVV10 spin–orbit single point with a search for a lower electronic state in our DFT code (107 atoms): 60 s on one H100.", "r²SCAN+rVV10 relaxation in our DFT code (242 atoms): 45 s on one H100."]}